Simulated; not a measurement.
{"formula": "MnPd4Cu2Te", "space_group": "R-3m", "property": "electric field gradients and quadrupole couplings", "method": {"name": "r²SCAN", "program": "our DFT code", "known_error": "In our tests on 74 crystals, none a known magnet or with a U, 83 quadrupole couplings lay typically 10% from the measured ones, but small ones can be far off, and in four salts with nearly degenerate d orbitals Fe's Mössbauer splittings were mostly 1.6 to 3 times too large."}, "notes": ["The gradients are for atoms at rest. Vzz is the tensor's principal value of largest size. A coupling is the size of eQVzz/h, for the isotope's tabulated quadrupole moment Q (Stone, IAEA, INDC(NDS)-0833, 2021). A site's number counts its element's sites in the structure's order.", "Spin–orbit coupling is left out, which can move the gradients at and beside Te. In our tests it moved some heavy elements' by next to nothing, and Bi's in Bi₂Se₃ by over half.", "The gradients are those of the magnetic state, whose order, uneven filling of the orbitals or slight distortion can give a site a gradient or an asymmetry that the structure's symmetry forbids. Where it makes a site's atoms differ, the largest is given. An NQR line leaves out the hyperfine field of that order, which would split it.", "The remaining notes are on the crystal's structure and ground state.", "r²SCAN can give a metal moments that are too large, or that the real one lacks, and can choose the wrong order."], "caution": "Some of these results are doubtful; see the notes after them.", "structure": {"cell": {"a": 4.37, "c": 22.151}, "sites": [["Mn", "3a", 0, 0, 0], ["Pd", "6c", 0, 0, 0.1194], ["Pd", "6c", 0, 0, 0.376], ["Cu", "6c", 0, 0, 0.26], ["Te", "3b", 0, 0, 0.5]], "relaxed_in": "r²SCAN", "starting_structure": "a calculated one from the Alexandria database"}, "values": {"sites": {"Mn": {"Vzz_1e21_V_per_m2": -0.74, "asymmetry": 0.0, "isotope": "55Mn", "quadrupole_coupling_size_MHz": 5.92, "highest_NQR_line_MHz": 1.78}, "Pd1": {"Vzz_1e21_V_per_m2": 1.29, "asymmetry": 0.0, "isotope": "105Pd", "quadrupole_coupling_size_MHz": 20.6, "highest_NQR_line_MHz": 6.18}, "Pd2": {"Vzz_1e21_V_per_m2": 0.8, "asymmetry": 0.0, "isotope": "105Pd", "quadrupole_coupling_size_MHz": 12.8, "highest_NQR_line_MHz": 3.84}, "Cu": {"Vzz_1e21_V_per_m2": 1.1, "asymmetry": 0.0, "Vzz_axis": "along c (towards a neighbouring Pd)", "isotope": "63Cu", "quadrupole_coupling_size_MHz": 5.85, "highest_NQR_line_MHz": 2.92}, "Te": {"Vzz_1e21_V_per_m2": null}}}, "ground_state": {"method": "r²SCAN", "program": "our DFT code", "energy_above_hull_meV_per_atom": 83, "magnetic_order": "antiferromagnetic", "kind_of_order_is_decided_in_this_method": false}, "notes_on_the_results": {"notes": ["In 10²¹ V/m², Vzz comes out as +0.5 (asymmetry 0.00) at Te. That isn't given as a value, since it changes much with the k-points.", "By Löwdin's projections, Cu's d orbitals hold 9.81 electrons, and dxy + dx²−y² − (dxz + dyz)/2 − dz² is −0.01, with z along the axis of Vzz. These counts move charge from anions to cations, so they compare only between sites with like neighbours, and to about 0.03 electron. A positive imbalance makes Vzz more positive, but uneven p orbitals, which aren't counted, often outweigh it.", "The gradient at Pd1 and Pd2 is what is left of large parts that cancel. In our repeats of gradients over 0.3 × 10²¹ V/m² that passed our other checks, our DFT code's and VASP's sizes differed by over a quarter at 3 of 36 sites of Pd and 12 of 55 of Pt.", "At Mn, Pd1 and Pd2, a coarser mesh of k-points may change the gradient by up to a quarter, or by 0.04 × 10²¹ V/m² where it is small.", "The remaining notes are on the crystal's structure and ground state.", "The magnetic order is undecided, since the lowest states are too close to rank with confidence."]}, "run_times": {"this_property": ["Our DFT code, r²SCAN single point with electric field gradients, 2 runs (16 atoms, spin-polarised): 26 s (432 k-points) and 38 s (968 k-points) on 16 vCPUs (AMD EPYC).", "Our DFT code, r²SCAN single point (16 atoms, 432 k-points, spin-polarised): 27 s on 16 vCPUs (AMD EPYC).", "Together these used 24 vCPU-minutes."]}}